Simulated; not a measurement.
{"formula": "Mg3Ni2Ga9", "space_group": "Immm", "property": "orbital make-up of the electronic states", "method": {"name": "r²SCAN, with Löwdin's projections of the states", "program": "our DFT code", "known_error": "In our tests on 61 crystals, our DFT code and VASP agreed within 0.05 eV on a centre and 1 point on a share nine times in ten, but another choice of orbitals often changes a share by 10 to 60% of itself, and typically moves a centre by 0.1 eV, or by 0.3 for an early metal's d and 0.7 for a metal's p."}, "notes": ["Our DFT code projects the states on free atoms' orbitals, made orthogonal by Löwdin's method, and our own script averages over energy, so counts and shares are approximate.", "A shell's centre is the mean energy of the middle 80% of its filled states, over all its element's atoms, and its marks are the means around their 10% and 90% points. Its count includes its share of the bonds, so a formally empty shell has one too.", "Energies are from the Fermi level, and states are counted down to −12 eV, or −17 for Ga 4s and Ga 4p. A shell may have gaps between its marks, so its centre is a mean and needn't be a level. Weight in a distant band can pull a mark far out, and the centre too.", "Densities of states are of both spins, and are converged to about 5%, except beside narrow peaks and in dips. Those at the Fermi level are averaged over about 0.1 eV, so beside a steep edge they take in its tail.", "The rest of the states lies in shells that aren't named, such as most elements' outer s, or in no orbital, as between the atoms. Most metals' empty p shells aren't projected on, so their neighbours' counts and shares take in part of that weight."], "structure": {"cell": {"a": 4.011, "b": 9.683, "c": 11.597}, "sites": [["Mg", "2a", 0, 0, 0], ["Mg", "4i", 0, 0, 0.305], ["Ni", "4h", 0, 0.1696, 0.5], ["Ga", "2d", 0.5, 0, 0.5], ["Ga", "8l", 0, 0.2894, 0.1347], ["Ga", "8l", 0, 0.3685, 0.3541]], "relaxed_in": "r²SCAN", "starting_structure": "a calculated one from the Alexandria database"}, "values": {"filled_shells": {"Ni 3d": {"electrons_per_atom": 8.9, "centre_eV": -2.12, "lower_mark_eV": -3.4, "upper_mark_eV": -1.1}, "Ga 4s": {"electrons_per_atom": 1.1, "centre_eV": -7.0, "lower_mark_eV": -10.6, "upper_mark_eV": -2.3}, "Ga 4p": {"electrons_per_atom": 2.5, "centre_eV": -3.99, "lower_mark_eV": -8.8, "upper_mark_eV": -0.9}}, "states_at_the_fermi_level_per_eV_per_atom": 0.23, "mean_states_per_eV_per_atom_in_ranges_from_the_fermi_level": {"−1.5 to 0 eV": 0.43, "−0.3 to 0 eV": 0.26, "0 to 0.3 eV": 0.21, "0 to 1.5 eV": 0.3}, "shares_at_the_fermi_level_percent": {"Ga 4p": 60, "Ni 3d": 22, "Ga 4s": 9, "the rest": 8}, "states_at_the_fermi_level_per_eV_per_atom_of_its_element": {"Ni 3d": 0.36, "Ga 4s": 0.034, "Ga 4p": 0.21}}, "ground_state": {"method": "r²SCAN", "program": "our DFT code", "energy_above_hull_meV_per_atom": 54, "magnetic_order": "none"}, "notes_on_the_results": {"notes": ["Within 1.5 eV of the Fermi level the density of states, per eV and atom and averaged over about 0.1 eV, is highest (0.87) at the lower end of that range. Within 1.5 eV of the Fermi level it is lowest (0.21) at +0.20 eV."]}, "run_times": {"this_property": ["Our DFT code, r²SCAN single point with density of states (14 atoms, 10×10×10 k-mesh, 18×18×18 k-mesh for the density of states): 86 s on 16 vCPUs (AMD EPYC)."]}}